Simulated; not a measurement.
{"formula": "C13H20N2O", "space_group": "P-1", "property": "point defect", "of": {"defect": "H vacancy", "site": ["H", "2i", 0.0857, 0.2262, 0.514]}, "method": {"name": "r²SCAN+rVV10 supercell at one k-point, searched from several starting structures in PBEsol, corrected for its size, and set against HSE06's band edges", "program": "VASP 6.6.1, with our DFT code for the band edges and the permittivity, and pydefect 0.10.1 for the correction"}, "notes": ["The remaining notes are on the crystal's structure and ground state.", "In a crystal of molecules, the gap in r²SCAN+rVV10 was typically 35 to 45% narrower than by G₀W₀ in our tests."], "caution": "Some of these results are doubtful; see the notes after them.", "structure": {"cell": {"a": 6.942, "b": 8.027, "c": 10.861, "alpha": 89.12, "beta": 87.48, "gamma": 67.04}, "sites": [["C", "2i", 0.096, 0.2055, 0.2237], ["C", "2i", 0.1454, 0.7056, 0.7964], ["C", "2i", 0.1772, 0.6053, 0.9201], ["C", "2i", 0.1994, 0.2007, 0.4363], ["C", "2i", 0.2024, 0.3397, 0.2365], ["C", "2i", 0.1994, 0.3736, 0.3754], ["C", "2i", 0.2043, 0.8081, 0.2443], ["C", "2i", 0.2061, 0.9217, 0.3525], ["C", "2i", 0.2297, 0.8514, 0.8047], ["C", "2i", 0.2637, 0.5712, 0.6937], ["C", "2i", 0.2653, 0.9331, 0.9078], ["C", "2i", 0.3328, 0.0709, 0.8671], ["C", "2i", 0.3373, 0.0689, 0.7401], ["H", "2i", 0.0769, 0.8745, 0.183], ["H", "2i", 0.0598, 0.4899, 0.4044], ["H", "2i", 0.081, 0.6926, 0.9946], ["H", "2i", 0.0857, 0.2262, 0.514], ["H", "2i", 0.1252, 0.4639, 0.1849], ["H", "2i", 0.137, 0.4872, 0.9151], ["H", "2i", 0.1672, 0.1151, 0.1456], ["H", "2i", 0.1956, 0.6838, 0.2798], ["H", "2i", 0.2147, 0.4575, 0.6941], ["H", "2i", 0.2409, 0.6332, 0.6024], ["H", "2i", 0.2436, 0.8974, 1.0019], ["H", "2i", 0.2648, 0.9062, 0.6132], ["H", "2i", 0.3412, 0.5585, 0.9439], ["H", "2i", 0.3529, 0.7728, 0.1916], ["H", "2i", 0.3347, 0.3999, 0.4019], ["H", "2i", 0.3535, 0.1162, 0.4694], ["H", "2i", 0.3634, 0.2763, 0.1995], ["H", "2i", 0.3757, 0.1585, 0.9245], ["H", "2i", 0.3833, 0.1483, 0.6731], ["H", "2i", 0.4312, 0.5168, 0.7094], ["O", "2i", 0.2689, 0.8473, 0.4526], ["N", "2i", 0.15, 0.1012, 0.3386], ["N", "2i", 0.2755, 0.9356, 0.7035]], "relaxed_in": "r²SCAN+rVV10", "starting_structure": "a measured one from the Crystallography Open Database"}, "values": {"host_band_gap_eV": 5.29, "stable_charges": [1, 0, -1], "transition_levels": [{"charges": "+1/0", "above_valence_band_eV": 0.71, "below_conduction_band_eV": 4.58}, {"charges": "0/-1", "above_valence_band_eV": 3.9, "below_conduction_band_eV": 1.38}], "formation_energy_with_fermi_level_at_valence_band_top_eV": {"+1": 0.7, "0": 1.41, "-1": 5.31}, "formation_energy_with_fermi_level_in_mid_gap_eV": 1.41, "growth_for_these_energies": {"chemical_potentials_from_elements_at_0_K_eV": {"H": -0.32}, "in_equilibrium_with": ["the phases into which the crystal would decompose, in its place", "elemental C", "solid CH₄ from the Materials Project", "solid NH₃ from the Materials Project"]}, "unpaired_electrons": {"+1": 0, "0": 1, "-1": 0}, "capture_of_a_carrier": {"charge_before": -1, "captures": "hole", "zero_phonon_line_eV": 3.91, "relaxation_energy_eV": 0.57, "mean_phonon_energy_meV": 117, "huang_rhys_factor": null, "classical_barrier_to_nonradiative_capture_eV": 4.85, "emission_peak_if_radiative_eV": 3.33, "emission_width_at_300_K_eV": 0.61}}, "ground_state": {"method": "r²SCAN+rVV10", "program": "our DFT code", "energy_above_hull_meV_per_atom": 108, "magnetic_order": "none"}, "notes_on_the_results": {"notes": ["Charges from +3 to −1 were calculated, in a supercell of 216 atoms whose images lie 12.5 Å apart. There, at one mean-value k-point, away from Γ, VASP relaxed ten defect structures with PBEsol, and then, with r²SCAN+rVV10, the best at each charge that the defect held. A relaxation stops, often at its first step in the second functional, once it is predicted to gain under 4 meV more in the first or 8 meV in the second, and that gain is counted. One that runs out of steps may have up to 50 meV left. The size correction (after Kumagai and Oba) uses a static permittivity of 2.9 to 3.1 by axis. Of three sites it is on the one that is lowest at a charge of +1, by 0.69 and 2.55 eV in PBEsol. Its other charges were started only there, and on another site its levels may differ. Of the 20 sites that H has, only three were calculated.", "Aligned by the mean electrostatic potential, HSE06's valence-band top lies 0.40 eV below r²SCAN+rVV10's, and its conduction-band bottom 0.50 eV above r²SCAN+rVV10's, whose gap is 4.39 eV with the supercell's settings. Unless it is said below, a deep level stays put while those edges move, so its depth changes by that edge's shift.", "At a charge of +1, its nearest C (at first 1.09 Å away) moves about 0.45 Å outwards. At a charge of 0, with one unpaired electron and 60% of the atoms' spin on one C, its nearest C (at first 1.09 Å away) moves about 0.1 Å outwards. At a charge of −1, its nearest C (at first 1.09 Å away) moves about 0.1 Å inwards.", "By these energies the crystal can't form from H₂, N₂ and O₂ at 1000 K and 1 bar (−0.71 eV for H, −1.03 eV for N and −1.10 eV for O), so, of the growths that its competing phases allow, the one that needs the least of those gases is taken, whether or not it is the best. These energies put the crystal 108 meV per atom above its competing phases of other formulas, so it is taken as level with them, which narrows the chemical potentials' range or fixes them.", "At a charge of −1 the defect can capture a hole from the valence-band top, which frees 3.91 eV. The atoms then move, by 2.1 amu^½ Å in mass-weighted distance, and give 0.57 eV to phonons, so the emission peaks at 3.33 eV. Of that relaxation, 0.07 eV is the correction for the cell's size, mostly for the ions' polarisation beyond it. The motion and its forces are only those within the cell. By the forces that set off that motion, the phonons' mean energy is 117 meV, and so the Huang–Rhys factor is 4.9. That makes the band 0.61 eV wide at half its height in the cold, and 0.61 eV at 300 K. The two states' parabolas cross 4.9 eV up, which is the classical barrier to capture without light. Any error in HSE06's gap passes into these energies. Stiff modes rule the phonons' mean energy, and far softer ones the atoms' motion, so that Huang–Rhys factor can't be trusted. The hole is taken from its band's edge, though by this method it first traps itself in this crystal, by perhaps 0.20 eV, which would lower the zero-phonon line by as much. In our tests in GaN, this method's emission peaks were 0.15 to 0.9 eV too low.", "No growth is in equilibrium with so unstable a crystal. Its own atoms' chemical potentials are on average 0.11 eV higher than those that are used, and one element's may be many times that, which would shift the formation energies, but not the levels.", "HSE06 often makes so wide a gap too narrow, by a few tenths of an eV or, in the widest, by over 2 eV, so levels may lie further from one edge or both than is given, and one just inside the true gap may be missed. The edges' error also passes into the formation energies of charged states, and of those with a shallow or localised carrier.", "The remaining notes are on the crystal's structure and ground state.", "Its volume ends 6% smaller than in the measured structure from which it began. The calculation leaves out thermal and zero-point expansion."], "on_the_method": {"known_error": "This sort of defect wasn't checked systematically, but donors' levels deeper than 0.1 eV were 0.4 eV from measured ones on average, and anion vacancies' 0.6 eV; formation energies were 0.5 eV off for Schottky and Frenkel pairs, nearly all in halides, and a like calculation of neutral oxygen vacancies was 0.8 eV off."}}, "run_times": {"this_property": ["Our DFT code, r²SCAN single point, 2 runs (72 atoms): 5 s (18 k-points) and 18 s (80 k-points) on 16 vCPUs (AMD EPYC).", "Our DFT code, r²SCAN single point with band energies, 4 runs (72 atoms): from 13 s (18 k-points, bands at 46 k-points) to 25 s (48 k-points, bands at 4 k-points) on 16 vCPUs, summing to 68 s.", "Our DFT code, HSE06 single point with band energies (72 atoms, 12 k-points, bands at 2 k-points): 5.1 min on 16 vCPUs (Intel Xeon).", "Our DFT code, r²SCAN DFPT Γ-point phonons, permittivity and Born charges with their ground state (72 atoms, 18 k-points, further k-points of its own for the field's response): 3.5 min on 16 vCPUs (Intel Xeon).", "pydefect, finite-size charge corrections, 10 runs: 2 to 3 s each on 4 vCPUs, summing to 23 s.", "Its runs, timed or not, include those on the perfect crystal, and any on an element, but not those behind its hull of competing phases."]}}